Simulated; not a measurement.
{"reaction": "[ZnCl(H₂O)₅]⁺ + Cl⁻ ⇌ [ZnCl₂(H₂O)₂] + 3 H₂O", "what": "Binding of Cl⁻, to give Zn(II) with 2 × chloride, at a net charge of 0", "ligand": {"name": "chloride", "as_a_neutral_molecule": "HCl", "SMILES_without_its_movable_protons,_and_with_its_donors_numbered": "[Cl-:1]"}, "about": "An equilibrium in water at 25 °C and infinite dilution, of the sort that decides what wet etches, cleans and polishes dissolve and keep in solution. A complex here has one central atom, and is given in its lowest form found, with whatever number of bound waters that has. Ions and ligands are crossed to fill series, so many of these species would really precipitate, polymerise or react further, or form too slowly to be seen, and none of that is considered.", "series": ["Binding of Cl⁻, to give M(II) with 2 × chloride, at a net charge of 0", "Binding of L, with a charge of −1, to give Zn(II) with 2 × L, at a net charge of 0", "Binding of Cl⁻, to give Zn(II) with n × chloride, at a net charge of +2 − n"], "method": {"solvent": "There are two models of the water, both inside a continuum. The fuller one gives each solute 12 explicit outer waters, beyond any that are bound to its centre. The other has no outer waters. The continuum has no hydrogen bonds, and hydrates small or highly charged ions too weakly, so without outer waters a reaction that neutralises charge is often too favourable by many powers of ten.", "structures": "The learned potential OrbMol-v2, with a cheap continuum and corrections from DFT, searched the number of bound waters, the donors, the protons' places, the shape and the conformation. The lowest forms were then relaxed in B3LYP-D4 by PySCF, in C-PCM water with SMD's radii, with def2-SVP on H to F, def2-TZVP on heavier atoms (less the main groups' f functions), and diffuse functions on N, chalcogens and halogens. They were ranked by their free energy in ωB97M-V, the main method, less 8 kJ/mol for each bound water, which is our estimate of its gain from outer waters. The lowest was given outer waters, as were any close second and any likely form with one or two more bound waters, which may last only among outer ones. The lowest of those was then taken, by that method and the potential's vibrations, or by DFT's own where those were in doubt. It's used in every method. The model with no outer waters uses the form from which that cluster was begun, which needn't be its own lowest. Except under its clusters, a species is described below as it is with no outer waters.", "outer_waters": "The learned potential searched about 250 arrangements of the outer waters on that form, and B3LYP-D4 relaxed the whole of the likeliest cluster in which the solute keeps its protons and ligands. Its vibrations are from one-sided differences of DFT's forces, less the potential's estimate of their anharmonic error. A solute X has the chemical potential of X(H₂O)₁₂, less that of (H₂O)₁₂ at a twelfth of the liquid's concentration. One minimum so stands for the liquid's many arrangements. Bound waters may come off as it relaxes, which leaves more than 12 outer ones, and those further ones are subtracted at water's own chemical potential. The solute's conformation isn't searched again among the waters, so it may keep an inner hydrogen bond that they would really open. A free ligand, or an ion with only water's ligands, usually has the mean of two or three independent searches. Any CCSD(T) value with outer waters is ωB97M-V's, plus what CCSD(T) changes in the reaction without them, in which each proton is for this counted as H₃O⁺ less H₂O. There is none if a species has another form among the waters.", "free_energies": "All methods share the terms for nuclear motion: a rigid rotor with B3LYP-D4's unscaled harmonic vibrations, from differences of its forces, with Grimme's free-rotor entropy for modes under about 100 cm⁻¹. Small imaginary wavenumbers, which waters' nearly free turns often give, count as real. The terms include the spin's multiplicity and the symmetry number, which for a complex and its clusters is that of its donors on the nearest ideal polyhedron, halved if it's chiral and its ligand isn't. A linear complex has the whole molecule's, if that is larger. Other forms, conformers and orbital degeneracy aren't counted. Solutes are at 1 mol/L, and water is the pure liquid.", "energies": "Final energies are single points by PySCF, in the def2-TZVPD basis with density fitting, in SMD's continuum of water at 25 °C, with SMD18's radii for Br and I and at least 2 Å for each metal. Elements past Kr have def2's scalar-relativistic core potentials, and there is no other relativity, no spin–orbit coupling and no counterpoise correction. The second continuum is C-PCM, with 1.2 times the van der Waals radii (1.32 Å for H, and at least 2.4 Å for metals) and no surface tensions. The values in a vacuum are on the same structures. There most ions with two or more negative charges don't bind their last electrons, which only the basis holds in. CCSD(T) is a composite estimate of its basis limit in a vacuum, with ωB97M-V's solvation energy added: Hartree–Fock in quadruple zeta, MP2's correlation extrapolated from triple and quadruple zeta (both by PySCF), and Psi4's DLPNO-CCSD(T) less its local MP2 in triple zeta, with its normal cut-offs, but for a tight one on pairs and looser ones on triples. The bases are jun-cc-pV(n+d)Z for H, B to F and Al to Cl, cc-pwCVnZ for the d block, and aug-cc-pwCVnZ less its highest diffuse shell for the heavier p block, with core potentials from Cu on. The d block's outer cores and the heavier p block's d shells are correlated, and other cores are frozen. On 14 small reactions of ours, the local approximation was 0.014 eV (0.6% of their mean size) from canonical CCSD(T) on average, and at most 0.04 eV (3%), and bound every complex a little too weakly.", "water": "With outer waters, a water molecule's chemical potential is the step from (H₂O)₁₂ to (H₂O)₁₃, by the means of about 16 searches of each. Without them, it's that of one molecule in the continuum, at 55.34 mol/L.", "properties": "Charges, spins and Wiberg's bond orders are of ωB97M-V's orbitals in SMD, in intrinsic atomic orbitals that are built on the free atoms' Hartree–Fock orbitals. The frontier levels are that calculation's too, where the lowest empty one is often a diffuse state, and the dipole is about the centre of mass.", "tests": "Of 464 species that were searched again with twice the starts, 13 came out over 14 kJ/mol lower with outer waters, which is 2.5 powers of ten in a constant, and 13 as much higher. The largest fall was 25 kJ/mol. Of 925 searches of outer waters on ions that had several, 1 ended over 25 kJ/mol above their middle one, or the lower of two. Such a stray is left out, but wouldn't be noticed in a complex with a ligand, which nearly always has only one. In 189 reactions with no outer waters, ωB97M-V/def2-QZVPPD was 2.9 kJ/mol from the main method on average (4.2% of their free energies' mean size). In 189 reactions with no outer waters, ωB97M-V by Psi4 was 0.9 kJ/mol from the main method on average (1.3% of their free energies' mean size).", "runs": "The runs below include those on rival forms, whose warnings needn't apply to the forms that are used."}, "results": [{"model": "with 12 outer waters", "equation": "[ZnCl(H₂O)₅]⁺ + Cl⁻ ⇌ [ZnCl₂(H₂O)₂] + 3 H₂O", "known_error": "Against 553 binding constants that were measured, or follow from measured constants, ωB97M-V's values with 12 outer waters were 2.5 powers of ten off on average (50% of their mean size), with a mean error of +1.8. The other methods' average misses were: PBE0-D3(BJ) 3.3, r²SCAN-D4 2.9, CCSD(T) 2.5 (on 131). Between like-charged cases that differ only in the ion or the ligand, the 2741 changes were off by 67% of their measured mean size, and 92% of the 1754 of a power of ten or more had the right sign. Within one oxidation state, the 2708 changes were off by 67% of their measured mean size, and 92% of the 1736 of a power of ten or more had the right sign. The check of ωB97M-V, whose marks were 2 powers of ten, 50% and 85%, was missed. For the 270 with a ligand that we class, like this one, as binding by one donor, the mean error was +0.3, with a standard deviation of 1.9. For the 47 with this case's charges, the mean error was +0.0, with a standard deviation of 2.1. For the 45 with this ion, the mean error was +2.7, with a standard deviation of 2.1. For the 39 with this ligand, the mean error was −1.0, with a standard deviation of 2.0.", "scatter": "Independent searches of one solute's outer waters scatter by about 6 kJ/mol, which here is a standard deviation of about 1.5 in the value.", "log₁₀ K of binding": {"ωB97M-V": 1.0, "PBE0-D3(BJ)": 4.1, "r²SCAN-D4": 1.0, "CCSD(T)": 4.5}, "agreement": "The 4 methods agree in sign, and span 3.5, or 350% of ωB97M-V's value. They share the structures and the model of the water, whose errors aren't in that spread."}, {"model": "with no outer waters", "equation": "[ZnCl(H₂O)₅]⁺ + Cl⁻ ⇌ [ZnCl₂(H₂O)₂] + 3 H₂O", "known_error": "Against 553 binding constants that were measured, or follow from measured constants, ωB97M-V's values with no outer waters were 9.3 powers of ten off on average (185% of their mean size), with a mean error of +9.3. The other methods' average misses were: PBE0-D3(BJ) 10.0, r²SCAN-D4 10.1, LC-ωPBE-D3(BJ) 10.4, CCSD(T) 9.1 (on 188). Between like-charged cases that differ only in the ion or the ligand, the 2741 changes were off by 121% of their measured mean size, and 93% of the 1754 of a power of ten or more had the right sign. Within one oxidation state, the 2708 changes were off by 120% of their measured mean size, and 93% of the 1736 of a power of ten or more had the right sign. The check of ωB97M-V, whose marks were 2 powers of ten, 50% and 85%, was missed. For the 270 with a ligand that we class, like this one, as binding by one donor, the mean error was +6.9, with a standard deviation of 5.1. For the 47 with this case's charges, the mean error was +7.4, with a standard deviation of 4.2. For the 45 with this ion, the mean error was +8.0, with a standard deviation of 5.3. For the 39 with this ligand, the mean error was +8.3, with a standard deviation of 4.2.", "log₁₀ K of binding": {"ωB97M-V": 10.2, "PBE0-D3(BJ)": 12.1, "r²SCAN-D4": 10.0, "LC-ωPBE-D3(BJ)": 13.0, "CCSD(T)": 13.7}, "agreement": "The 5 methods agree in sign, and span 3.7, or 36% of ωB97M-V's value. They share the structures and the model of the water, whose errors aren't in that spread.", "in_another_continuum": {"ωB97M-V in C-PCM": 6.1}}], "free_energy's_parts_kJ_per_mol": {"ωB97M-V energy in a vacuum": -382.3, "ωB97M-V SMD solvation": 383.4, "B3LYP-D4 nuclear motion, with spin and symmetry": -59.6, "total with no outer waters": -58.5, "ωB97M-V change to the model with outer waters": 52.5, "total with 12 outer waters": -6.0}, "species": [{"species": "[ZnCl(H₂O)₅]⁺", "spin": "singlet", "coordination_number": 6, "shape": "octahedral", "opposite_each_other": ["Cl and H₂O", "H₂O and H₂O", "H₂O and H₂O"], "bonds_to_the_centre": [{"donor": "Cl", "B3LYP-D4_lengths_Å": [2.331], "ωB97M-V_bond_orders": [0.24]}, {"donor": "H₂O", "B3LYP-D4_lengths_Å": [2.161, 2.165, 2.168, 2.172, 2.174], "ωB97M-V_bond_orders": [0.1, 0.1, 0.1, 0.09, 0.1]}], "ωB97M-V_charges_e": {"Zn": 1.53, "Cl": -0.82, "H₂O, on average": 0.06}, "most_positive_proton": {"on": "O", "ωB97M-V_charge_e": 0.431, "B3LYP-D4_bond_length_Å": 0.971}, "ωB97M-V_levels_eV": {"highest filled": -10.096, "lowest empty": 0.462}, "ωB97M-V_dipole_D": 10.51, "ωB97M-V_SMD_solvation_energy_kJ_per_mol": -347.7, "CCSD_T1_diagnostic": 0.0097, "B3LYP-D4_zero_point_energy_kJ_per_mol": 321.6, "symmetry_number": 4, "searched": {"relaxations by the learned potential": 264, "constitutions ranked by DFT": 7, "forms that DFT began to relax": 9}, "other_forms": [{"form": "[ZnCl(H₂O)₄]⁺", "spin": "singlet", "shape": "trigonal bipyramidal", "donors": {"Cl": 1, "H₂O": 4}, "free_energy_above_it_with_no_outer_waters_kJ_per_mol": {"ωB97M-V": 1.3, "PBE0-D3(BJ)": -2.3, "r²SCAN-D4": 3.3, "LC-ωPBE-D3(BJ)": -4.8}}, {"form": "[ZnCl(H₂O)₃]⁺", "spin": "singlet", "shape": "tetrahedral", "donors": {"Cl": 1, "H₂O": 3}, "free_energy_above_it_with_no_outer_waters_kJ_per_mol": {"ωB97M-V": 6.1, "PBE0-D3(BJ)": -1.0, "r²SCAN-D4": 11.5, "LC-ωPBE-D3(BJ)": -6.0}}], "its_clusters_with_outer_waters": [{"hydrogen_bonds_given_to_the_outer_waters": 10, "hydrogen_bonds_taken_from_them": 7, "ωB97M-V_charge_on_them_e": 0.3, "B3LYP-D4_bonds_to_the_centre_Å": {"Cl": [2.448], "H₂O": [2.125, 2.152, 2.17, 2.182, 2.2]}, "ωB97M-V_chemical_potential_less_that_with_no_outer_waters_kJ_per_mol": -11.4}]}, {"species": "Cl⁻", "spin": "singlet", "ωB97M-V_most_negative_donor's_charge_e": -1.0, "ωB97M-V_levels_eV": {"highest filled": -8.9, "lowest empty": 2.17}, "ωB97M-V_dipole_D": 0.0, "ωB97M-V_SMD_solvation_energy_kJ_per_mol": -269.7, "CCSD_T1_diagnostic": 0.0066, "B3LYP-D4_zero_point_energy_kJ_per_mol": 0.0, "symmetry_number": 1, "its_clusters_with_outer_waters": [{"hydrogen_bonds_given_to_the_outer_waters": 0, "hydrogen_bonds_taken_from_them": 4, "ωB97M-V_charge_on_them_e": -0.25, "ωB97M-V_chemical_potential_less_that_with_no_outer_waters_kJ_per_mol": -32.2}, {"hydrogen_bonds_given_to_the_outer_waters": 0, "hydrogen_bonds_taken_from_them": 4, "ωB97M-V_charge_on_them_e": -0.27, "ωB97M-V_chemical_potential_less_that_with_no_outer_waters_kJ_per_mol": -30.5}, {"hydrogen_bonds_given_to_the_outer_waters": 0, "hydrogen_bonds_taken_from_them": 4, "ωB97M-V_charge_on_them_e": -0.26, "ωB97M-V_chemical_potential_less_that_with_no_outer_waters_kJ_per_mol": -31.9}]}, {"species": "[ZnCl₂(H₂O)₂]", "spin": "singlet", "coordination_number": 4, "shape": "tetrahedral", "bonds_to_the_centre": [{"donor": "Cl", "B3LYP-D4_lengths_Å": [2.24, 2.24], "ωB97M-V_bond_orders": [0.28, 0.28]}, {"donor": "H₂O", "B3LYP-D4_lengths_Å": [2.079, 2.082], "ωB97M-V_bond_orders": [0.11, 0.11]}], "ωB97M-V_charges_e": {"Zn": 1.47, "Cl, on average": -0.81, "H₂O, on average": 0.07}, "most_positive_proton": {"on": "O", "ωB97M-V_charge_e": 0.441, "B3LYP-D4_bond_length_Å": 0.973}, "ωB97M-V_levels_eV": {"highest filled": -10.239, "lowest empty": 0.691}, "ωB97M-V_dipole_D": 13.58, "ωB97M-V_SMD_solvation_energy_kJ_per_mol": -141.6, "CCSD_T1_diagnostic": 0.0101, "B3LYP-D4_zero_point_energy_kJ_per_mol": 134.1, "symmetry_number": 2, "searched": {"relaxations by the learned potential": 264, "constitutions ranked by DFT": 12, "forms that DFT began to relax": 8}, "other_forms": [{"form": "[ZnCl₂(H₂O)₃]", "spin": "singlet", "shape": "trigonal bipyramidal", "donors": {"Cl": 2, "H₂O": 3}, "free_energy_above_it_with_no_outer_waters_kJ_per_mol": {"ωB97M-V": 2.5, "PBE0-D3(BJ)": 6.1, "r²SCAN-D4": 0.9, "LC-ωPBE-D3(BJ)": 8.9}}, {"form": "[ZnCl₂(H₂O)₄]", "spin": "singlet", "shape": "octahedral", "donors": {"Cl": 2, "H₂O": 4}, "free_energy_above_it_with_no_outer_waters_kJ_per_mol": {"ωB97M-V": 21.3, "PBE0-D3(BJ)": 29.5, "r²SCAN-D4": 18.5, "LC-ωPBE-D3(BJ)": 35.0}}], "B3LYP-D4_harmonic_wavenumbers_cm⁻¹": "77 83 93 106 107 116 147 294 317 338 341 437 455 610 622 1588 1592 3736 3737 3808 3809", "B3LYP-D4_atoms_Å": "Zn 0.000 0.000 0.000; Cl -0.970 0.219 -2.008; Cl -1.017 -0.637 1.892; O 1.638 -1.257 -0.264; O 0.969 1.797 0.396; H 2.238 -1.001 -0.985; H 2.203 -1.369 0.520; H 1.530 2.125 -0.328; H 1.536 1.795 1.186", "forms_compared_with_outer_waters": {"about": "Each is from its own search, and as DFT left it. Their free energies are by ωB97M-V and the learned potential's vibrations, and are unsure by about 10 kJ/mol. ", "forms": [{"form": "[ZnCl₂(H₂O)₂]", "spin": "singlet", "shape": "tetrahedral", "donors": {"Cl": 2, "H₂O": 2}, "free_energy_kJ_per_mol": 0}, {"form": "[ZnCl₂(H₂O)₄]", "spin": "singlet", "shape": "octahedral", "donors": {"Cl": 2, "H₂O": 4}, "free_energy_kJ_per_mol": 9}, {"form": "[ZnCl₂(H₂O)₃]", "spin": "singlet", "shape": "trigonal bipyramidal", "donors": {"Cl": 2, "H₂O": 3}, "free_energy_kJ_per_mol": 18}]}, "its_clusters_with_outer_waters": [{"hydrogen_bonds_given_to_the_outer_waters": 4, "hydrogen_bonds_taken_from_them": 4, "ωB97M-V_charge_on_them_e": 0.18, "B3LYP-D4_bonds_to_the_centre_Å": {"Cl": [2.278, 2.287], "H₂O": [2.021, 2.031]}, "ωB97M-V_chemical_potential_less_that_with_no_outer_waters_kJ_per_mol": -17.5}], "the_first_cluster's_B3LYP-D4_atoms_Å": "Zn 0.000 0.000 0.000; Cl -1.000 0.468 -2.002; Cl -1.403 -0.775 1.620; O 1.526 -1.295 -0.275; O 0.913 1.668 0.712; H 2.252 -0.926 -0.849; H 1.975 -1.517 0.592; H 1.323 2.231 -0.015; H 1.677 1.428 1.322; O 0.577 -2.232 3.697; H 0.325 -3.167 3.757; H -0.090 -1.833 3.099; O -1.223 3.131 1.687; H -0.421 2.606 1.456; H -1.821 2.493 2.106; O 2.715 -1.717 2.064; H 2.021 -1.990 2.712; H 3.445 -2.378 2.120; O 4.328 1.838 -0.174; H 5.216 2.252 -0.289; H 3.666 2.489 -0.492; O 0.274 5.143 -1.604; H 0.277 5.860 -0.951; H -0.528 4.601 -1.388; O 3.507 -0.212 -1.735; H 3.931 0.491 -1.174; H 4.223 -0.786 -2.047; O 1.853 1.368 -3.289; H 0.965 1.038 -3.053; H 2.469 0.731 -2.859; O 2.065 3.124 -1.178; H 1.499 3.924 -1.321; H 1.980 2.584 -2.002; O -1.839 3.512 -0.986; H -1.628 2.638 -1.366; H -1.712 3.387 -0.014; O 6.859 2.887 -0.472; H 7.056 3.594 0.163; H 7.004 3.294 -1.340; O 3.047 1.018 2.133; H 3.025 0.032 2.143; H 3.656 1.263 1.398; O 4.774 -3.545 2.191; H 5.631 -3.114 2.339; H 4.888 -4.029 1.357"}], "run_times": ["a search by a learned potential (OrbMol-v2, with a cheap continuum), with single points by B3LYP-D4 in C-PCM water in PySCF, 3 runs (3 to 15 atoms): 18 to 115 s each on 8 vCPUs (AMD EPYC).", "relaxation of the likeliest forms by B3LYP-D4 in C-PCM water, in PySCF, 5 runs (11 to 17 atoms): 79 to 435 s each on 8 vCPUs (AMD EPYC, Intel Xeon).", "a search by a learned potential (OrbMol-v2, with a cheap continuum), with single points and forces by B3LYP-D4 in C-PCM water in PySCF, 2 runs (15 to 17 atoms): 144 to 159 s each on 8 vCPUs (AMD EPYC).", "relaxation of the likeliest forms by B3LYP-D4 in C-PCM water, in PySCF (3 atoms): 17 s on 4 vCPUs (AMD EPYC).", "vibrations by B3LYP-D4 in C-PCM water, in PySCF, 4 runs (3 to 11 atoms): 5 to 188 s each on 4 vCPUs (AMD EPYC).", "def2-TZVPD single points in PySCF, in four functionals in SMD water, and in ωB97M-V also in C-PCM and a vacuum, 15 runs (1 to 17 atoms): 9 to 487 s each on 4 vCPUs (AMD EPYC, Intel Xeon).", "vibrations by B3LYP-D4 in C-PCM water, in PySCF, 4 runs (12 to 17 atoms): 93 to 291 s each on 16 vCPUs (AMD EPYC, Intel Xeon).", "a search of outer waters by a learned potential (OrbMol-v2, with a cheap continuum), 8 runs (37 to 53 atoms): 419 to 978 s each on 32 vCPUs (AMD EPYC, Intel Xeon).", "relaxation with outer waters by B3LYP-D4 in C-PCM water, in PySCF, 8 runs (37 to 53 atoms): 310 to 744 s each on 16 vCPUs (AMD EPYC, Intel Xeon).", "vibrations with outer waters by B3LYP-D4 in C-PCM water, in PySCF, 7 runs (37 to 53 atoms): 642 to 1,751 s each on 32 vCPUs (AMD EPYC).", "def2-TZVPD single points in PySCF, in three functionals in SMD water, 5 runs (45 to 53 atoms): 628 to 1,060 s each on 16 vCPUs (AMD EPYC, Intel Xeon).", "single point by B3LYP-D4 in C-PCM water, in PySCF (1 atoms): 11 s on 4 vCPUs (AMD EPYC).", "def2-TZVPD single points in PySCF, in three functionals in SMD water, 3 runs (37 atoms): 535 to 639 s each on 8 vCPUs (AMD EPYC, Intel Xeon).", "a search for forms with more bound waters by a learned potential (OrbMol-v2, with a cheap continuum), with single points by B3LYP-D4 in C-PCM water in PySCF (15 atoms): 32 s on 8 vCPUs (Intel Xeon)."]}